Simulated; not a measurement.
{"formula": "CeCd(PO4)2", "space_group": "I-4m2", "property": "relaxed structure and formation energy", "method": {"name": "r²SCAN", "program": "dft", "known_error": "On oxides and halides in our tests, it missed measured formation enthalpies by 0.07 eV per atom and volumes by 1% on average. Its competing phases and elements may have used any of our builds. Put on one zero, their energies agreed within 0.13 meV per atom in nine of ten, but about one magnetic run in fifty ended in another state."}, "notes": ["A learned potential took the relaxation's first steps, and DFT finished it. No distortion of lower symmetry was looked for, except any that an order of spins or orbitals brings, so the crystal may be unstable against one.", "The hull is built from a list of measured and predicted phases of these elements, in the same method. Most of those were relaxed by a learned potential and then loosely by DFT, which in a few left the potential's cell as it was.", "A label such as P1 counts that element's sites, in the structure's order.", "The formation energy is relative to fcc Ce, hcp Cd, black P (measured enthalpies usually start from red P or else from white P, which lies higher) and O₂ molecules.", "Our list of phases has no other structure of this formula, so none was compared.", "The gap of an oxide of Zn, Cd, In or tetravalent Sn in r²SCAN is often half the real one."], "values": {"formation_energy_eV_per_atom": -2.648, "energy_above_hull_meV_per_atom": 0, "cohesive_energy_eV_per_atom": 5.53, "band_gap_eV": 1.76, "gap_is_direct": false, "least_direct_gap_eV": 1.81, "density_g_per_cm3": 5.0, "volume_Å3_per_atom": 12.25, "magnetic_order": "none", "dimensions_of_bonding": 3, "is_polar": false, "nearest_neighbours_Å": {"P–O": 1.54, "Ce–O": 2.32, "Cd–O": 2.34}, "neighbours": {"Ce": "8 O (4 at 2.32 and 4 at 2.40 Å) [distorted CeO₈ triangular dodecahedron]", "Cd": "8 O (4 at 2.34 and 4 at 2.44 Å) [distorted CdO₈ triangular dodecahedron]", "P1": "4 O at 1.54 Å", "P2": "4 O at 1.54 Å", "O1": "1 P at 1.54 Å, 1 Cd at 2.34 Å and 1 Ce at 2.40 Å", "O2": "1 P at 1.54 Å, 1 Ce at 2.32 Å and 1 Cd at 2.44 Å"}, "shortest_distances_of_other_pairs_Å": {"Ce–Cd": 3.79}, "lowest_mixture_of_other_formulas": [{"formula": "Ce2O(PO4)2", "space_group": "Cmce", "share_of_atoms": 0.542, "formation_energy_eV_per_atom": -3.044, "structure_is_by_analogy": true}, {"formula": "Cd2P2O7", "space_group": "P-1", "share_of_atoms": 0.458, "formation_energy_eV_per_atom": -2.128, "structure_is_from": "the Materials Project"}], "energy_above_that_mixture_meV_per_atom": -23}, "structure": {"cell": {"a": 6.945, "c": 6.097}, "sites": [["Ce", "2a", 0, 0, 0], ["Cd", "2c", 0, 0.5, 0.25], ["P", "2b", 0, 0, 0.5], ["P", "2d", 0, 0.5, 0.75], ["O", "8i", 0.1723, 0, 0.6595], ["O", "8i", 0.3239, 0, 0.0958]], "relaxed_in": "r²SCAN", "before_relaxation": {"source": "a calculated one, made by putting other elements into a structure from the Materials Project or the Crystallography Open Database and relaxing it with the learned potential PET-OMat", "space_group": "I-4m2", "cell": {"a": 7.048, "c": 6.135}, "sites": [["Ce", "2a", 0, 0, 0], ["Cd", "2c", 0, 0.5, 0.25], ["P", "2b", 0, 0, 0.5], ["P", "2d", 0, 0.5, 0.75], ["O", "8i", 0.1708, 0, 0.6603], ["O", "8i", 0.3244, 0, 0.0957]]}}, "notes_on_the_results": {"notes": ["Through its 8 O, Ce shares edges with 4 Cd and 2 P, and corners with 4 P. Through its 8 O, Cd shares edges with 4 Ce and 2 P, and corners with 4 P. Through its 4 O, P1 shares edges with 2 Ce, and corners with 4 Cd. Through its 4 O, P2 shares edges with 2 Cd, and corners with 4 Ce.", "The relaxed crystal is itself among the listed phases, one from our own calculations.", "No moments survive from a start with parallel spins.", "The band gap is indirect, from Γ to a point near k = (0.67, 0, 0). The least direct gap lies at a point near k = (0, 0, 0.25). Here k is in the reciprocal axes of the conventional cell."]}, "run_times": {"relaxation_and_ground_state": ["r²SCAN single point, 2 runs (12 atoms): 11 s (4×4×4 k-mesh, spin-polarised) and 13 s (256 k-points) on 4 vCPUs (AMD EPYC).", "r²SCAN relaxation (12 atoms, 4×4×4 k-mesh, 6 steps): 12 s on 4 vCPUs (AMD EPYC).", "r²SCAN single point with band energies, 3 runs (12 atoms, 4×4×4 k-mesh): from 8 s (bands at 10 k-points) to 15 s (bands at 49 k-points) on 4 vCPUs (AMD EPYC), summing to 38 s.", "Together these used 4.9 vCPU-minutes."]}}